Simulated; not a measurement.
{"formula": "Sr2ZrSe4", "space_group": "Pbam", "property": "electric field gradients and quadrupole couplings", "method": {"name": "r²SCAN+rVV10", "program": "dft", "known_error": "In our tests on 74 crystals, 83 quadrupole couplings of various elements lay typically 10% from the measured ones, and within 25% four times in five, though small ones can be far off."}, "notes": ["The gradients are for atoms at rest. Vzz is the tensor's principal value of largest size. A coupling is the size of eQVzz/h, for the isotope's tabulated quadrupole moment Q (Stone, IAEA, INDC(NDS)-0833, 2021). A site's number counts its element's sites in the structure's order.", "The remaining notes are on the crystal's structure and ground state.", "The gap in r²SCAN+rVV10 is typically 20 to 30% too narrow, by our tests."], "caution": "Some of these results are doubtful; see the notes after them.", "values": {"sites": {"Sr": {"Vzz_1e21_V_per_m2": -4.15, "asymmetry": 0.93, "Vzz_axis": "at 49° to its shortest bond (to Se)", "isotope": "87Sr", "quadrupole_coupling_size_MHz": 30.6, "highest_NQR_line_MHz": 4.73}, "Zr": {"Vzz_1e21_V_per_m2": -8.46, "asymmetry": 0.25, "isotope": "91Zr", "quadrupole_coupling_size_MHz": 36.0, "highest_NQR_line_MHz": 10.7}, "Se1": {"Vzz_1e21_V_per_m2": -6.31, "asymmetry": 0.6}, "Se2": {"Vzz_1e21_V_per_m2": 2.2, "asymmetry": 0.9}}}, "structure": {"cell": {"a": 7.644, "b": 12.367, "c": 4.166}, "sites": [["Sr", "4g", 0.0935, 0.319, 0], ["Zr", "2b", 0, 0, 0.5], ["Se", "4g", 0.2254, 0.0508, 0], ["Se", "4h", 0.1215, 0.7995, 0.5]], "relaxed_in": "r²SCAN+rVV10", "starting_structure": "a calculated one from the Alexandria database"}, "ground_state": {"method": "r²SCAN+rVV10", "program": "dft", "energy_above_hull_meV_per_atom": 34, "magnetic_order": "none"}, "notes_on_the_results": {"notes": ["Where the asymmetry is near 1, Vzz's sign and axis say little."]}, "run_times": {"this_property": ["r²SCAN+rVV10 single point with electric field gradients (14 atoms, 135 k-points): 13 s on 16 vCPUs (AMD EPYC)."]}}